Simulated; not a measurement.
{"formula": "Nd3SbO7", "space_group": "Cmcm", "property": "lattice thermal conductivity", "of": {"temperature_K": 600}, "method": {"name": "the phonons' Boltzmann equation with three-phonon, four-phonon and isotope scattering, and wave-like tunnelling between branches, on forces from r²SCAN", "program": "Our DFT code, phono3py 4.13 and FourPhonon 1.3, with our own scripts for the force constants", "known_error": "In our tests near 300 K, some in PBEsol, crystals that were too anharmonic for this method or had imaginary modes came out at 0.3 to 4 times the measured value."}, "notes": ["The crystal is taken as perfectly ordered, and any mixing of its elements on one kind of site, as in a solid solution, would usually lower the conductivity, and greatly if their masses differ widely.", "An element's sites are numbered in the order in which the structure lists them.", "Wavevectors q are in the reciprocal axes of the conventional cell. After ≡ comes the shortest equivalent one.", "Our tests of these vibrations against measurement had no crystal with a partly filled 4f shell in the core.", "The values leave out spin–orbit coupling.", "The remaining notes are on the crystal's structure and ground state.", "Nd is calculated as trivalent, with its 4f electrons held in the core, so their moment and levels are left out. Its PAW file is pslibrary's, regenerated with an added f projector that was set by agreement with VASP.", "The gap in r²SCAN is usually too narrow, but the 4f levels that are left out, above all Pr's and Tb's, can really lie inside a wide gap, and make the real one narrower still.", "The ground state's values with spin–orbit coupling are our DFT code's without it, plus the changes that VASP finds in r²SCAN, since our DFT code can't add it with our PAW files that hold 4f electrons in the core."], "caution": "Some of these results are doubtful; see the notes after them.", "values": {"conductivity_W_per_m_K": null}, "structure": {"cell": {"a": 7.664, "b": 10.884, "c": 7.712}, "sites": [["Nd", "4a", 0, 0, 0], ["Nd", "8g", 0.2338, 0.2669, 0.25], ["Sb", "4b", 0, 0.5, 0], ["O", "4c", 0, 0.1344, 0.25], ["O", "4c", 0, 0.4391, 0.25], ["O", "4c", 0, 0.8703, 0.25], ["O", "16h", 0.19, 0.3782, 0.5282]], "relaxed_in": "r²SCAN", "starting_structure": "a calculated one from the Materials Project"}, "ground_state": {"method": "r²SCAN", "program": "our DFT code", "energy_above_hull_meV_per_atom": 0, "magnetic_order_without_4f_moments": "none"}, "notes_on_the_results": {"notes": ["The conductivity isn't settled, since at 600 K the calculated widths of its phonons are on average 17.4% of their frequencies, counting none as over 100%, and we trust this perturbation theory only up to 8%. Without four-phonon scattering, whose calculated rates are unsure once they are so high, the mean width would be 11.0%. The fitted force constants give no imaginary phonon.", "The solution itself came to 1.21 W/(m K), as a mean over directions. That and the figures below may be far off, and count as no values. In our tests, crystals that were too anharmonic mostly came out at 0.4 to 0.9 times their measured conductivities, but CuI at 4 times. The force constants were fitted to the forces in 64 randomly displaced supercells, with Born charges found by perturbation theory in our DFT code with r²SCAN.", "By direction, the solution came to 0.94 W/(m K) along a, 1.08 along b and 1.60 along c.", "The heat capacity is 2.66 MJ/(m³ K). In displacements as large as classical thermal motion's, the cubic forces are 20% of the harmonic ones. The strongest bonds set that figure, which says little of a loosely held atom. Over all the modes, most of which carry little heat, the phonons' widths are on average 17.4% of their frequencies, and would be 11.0% without four-phonon scattering. Four-phonon collisions make 27% of the scattering of those that carry the heat.", "Half of the heat is carried by phonons below 96 cm⁻¹, and nine tenths below 518, in a spectrum that reaches 732. Half is carried by free paths of over 1.3 nm, in modes that hold 1.3% of the heat capacity. Half is carried by phonons that are faster than 2.8 km/s, and half by those that live longer than 0.57 ps. These medians follow whichever modes still carry the heat, so more scattering can raise them.", "By frequency, in steps of 100 cm⁻¹ from zero, the shares of the heat are 50, 17, 9, 8, 4, 5 and 5%, with 1% above 700. By branch, counted from the lowest at each wavevector, the first 6 carry 3, 5, 9, 3, 29 and 2%, and the other 60 together 50%.", "These are the 8 modes with the largest shares of the heat on this mesh of 250 wavevectors, each with its number of equivalent wavevectors, its frequency, speed and lifetime, and their joint share: branch 5 at q = (0, 0, 1/5), ×2, 54 cm⁻¹, 6.1 km/s, 11 ps, 15.1%; branch 5 at q = (0, 1/5, 1/5), ×4, 68 cm⁻¹, 6.1 km/s, 3.9 ps, 8.5%; branch 2 at q = (1/5, 0, 0), ×2, 29 cm⁻¹, 3.2 km/s, 6.5 ps, 2.5%; branch 3 at q = (0, 2/5, 1/5), ×4, 48 cm⁻¹, 3.0 km/s, 5.7 ps, 2.3%; branch 5 at q = (0, 1/5, 0), ×2, 38 cm⁻¹, 6.1 km/s, 2.6 ps, 2.2%; branch 2 at q = (1/5, 1/5, 0), ×4, 36 cm⁻¹, 3.1 km/s, 2.4 ps, 1.4%; branch 3 at q = (0, 2/5, 0), ×2, 46 cm⁻¹, 3.5 km/s, 5.4 ps, 1.4%; branch 1 at q = (1/5, 0, 0), ×2, 29 cm⁻¹, 3.3 km/s, 3.2 ps, 1.3%. The modes nearest Γ also stand for the longer waves that the mesh misses, so their shares, and those of the lowest frequencies, depend on the mesh. The four-phonon rates are sampled at random, so the lifetime and share of a mode that is scattered mostly that way can be far off.", "It would be 54% higher without four-phonon scattering, the same with one isotope of each element, and the same by relaxation times. The rise without four-phonon scattering is more than those collisions' share suggests, partly since it rests on modes with little other scattering, which are sampled coarsely. Tunnelling between modes gives 52% of it, or 0.63 W/(m K), which is left out of the shares of the heat above. Our own correction for the longest sound waves, which phono3py's mesh samples poorly, gives 7% of the conductivity. In grains of 100 nm, whose walls scatter every phonon, it is 1.13 W/(m K), or 93% as much. That includes 0.63 W/(m K) of tunnelling, which was calculated again with the walls' scattering added to the modes' widths. Of the heat in those grains, tunnelling aside, half is carried below 128 cm⁻¹ and nine tenths below 563, and the lowest three branches carry 17%. With tunnelling, the conductivity within such a grain is 0.92 W/(m K) along a, 1.04 along b and 1.44 along c. Tunnelling isn't calculated again for the mean values without four-phonon scattering and with one isotope of each element, but is held at 0.63 W/(m K).", "By the fitted force constants, the lowest optical mode at Γ is 27 cm⁻¹, moving the atoms mostly along a, with 84% of its kinetic energy on Nd (63% on Nd1 and 21% on Nd2); and the lowest mode of the waves that double the cell, at the zone-boundary point q = (1, 0, 0) ≡ (0, 1, 0), is 23 cm⁻¹, moving the atoms mostly along a, with 94% of its kinetic energy on Nd (90% on Nd1). Under 40 cm⁻¹ the fit can be off by tens of cm⁻¹, and can hide a weak instability. A mode can be low because its atoms are heavy, so these shares needn't show which atom is held most loosely.", "At 600 K its phonons are strongly damped. Heat then also shifts their frequencies, which is left out, and can change the value by a third or more. The 4f levels of Nd, which scatter phonons and hold heat in a real crystal, are left out.", "A separate calculation of its harmonic spectrum, by frozen waves, found no imaginary mode at its own wavevectors."]}, "run_times": {"this_property": ["Drawing of randomly displaced supercells: 2 s on 4 vCPUs (AMD EPYC).", "Our DFT code, r²SCAN single point, 56 runs: from 11 s (110 atoms, 2 k-points) to 36 s (110 atoms, 2×2×2 k-mesh) on 16 vCPUs (AMD EPYC), summing to 18 min.", "Our DFT code, r²SCAN single point, 12 runs: from 21 s to 32 s (both of those: 88 atoms, 2 k-points) on 4 vCPUs (AMD EPYC), summing to 5.5 min.", "Our DFT code, r²SCAN DFPT permittivity and Born charges with their ground state (22 atoms, 36 k-points, 144-point k-mesh for the field's response in a reduced basis): 2.9 min on 16 vCPUs (AMD EPYC).", "phono3py and FourPhonon, phonon Boltzmann transport with three-phonon scattering and randomly sampled four-phonon processes, after a fit of force constants to given forces (22 atoms, 250 three-phonon q-points): 3.8 min on 16 vCPUs (AMD EPYC).", "Together these used 6.8 vCPU-hours."]}}